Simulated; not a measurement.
{"formula": "K6Mn3Br14", "space_group": "P3", "property": "electric field gradients and quadrupole couplings", "method": {"name": "r²SCAN+U+rVV10 (U = 1.7 eV on Mn)", "program": "dft", "known_error": "In our tests on 74 crystals, none a known magnet or with a U, 83 quadrupole couplings lay typically 10% from the measured ones, but small ones can be far off, and in four salts with nearly degenerate d orbitals Fe's Mössbauer splittings were mostly 1.6 to 3 times too large."}, "notes": ["The gradients are for atoms at rest. Vzz is the tensor's principal value of largest size. A coupling is the size of eQVzz/h, for the isotope's tabulated quadrupole moment Q (Stone, IAEA, INDC(NDS)-0833, 2021). A site's number counts its element's sites in the structure's order.", "The gradients are those of the magnetic state, whose order, uneven filling of the orbitals or slight distortion can give a site a gradient or an asymmetry that the structure's symmetry forbids. Where it makes a site's atoms differ, the largest is given. An NQR line leaves out the hyperfine field of that order, which would split it.", "The remaining notes are on the crystal's structure and ground state.", "In our tests on five chlorides and bromides, the gap in r²SCAN with a U was up to 1.5 eV too narrow.", "r²SCAN+U+rVV10 can choose the wrong magnetic order, or give one to a crystal that really has none."], "caution": "The crystal's structure or ground state is in some doubt; see the notes after the results.", "structure": {"cell": {"a": 11.341, "c": 6.83}, "sites": [["K", "3d", 0.045, 0.4801, 0], ["K", "3d", 0.284, 0.1967, 0.506], ["Mn", "1a", 0, 0, 0.0814], ["Mn", "1b", "1/3", "2/3", 0.5835], ["Mn", "1c", "2/3", "1/3", 0.7248], ["Br", "1a", 0, 0, 0.7178], ["Br", "1b", "1/3", "2/3", 0.2182], ["Br", "3d", 0.0707, 0.2325, 0.2155], ["Br", "3d", 0.1876, 0.7567, 0.7172], ["Br", "3d", 0.4595, 0.253, 0.9365], ["Br", "3d", 0.5335, 0.1266, 0.5168]], "relaxed_in": "r²SCAN+U+rVV10 (U = 1.7 eV on Mn)", "starting_structure": "a calculated one from the Alexandria database"}, "values": {"sites": {"K1": {"Vzz_1e21_V_per_m2": 1.3, "asymmetry": 0.47, "isotope": "39K", "quadrupole_coupling_size_MHz": 1.9, "highest_NQR_line_MHz": 0.984}, "K2": {"Vzz_1e21_V_per_m2": 1.29, "asymmetry": 0.14, "isotope": "39K", "quadrupole_coupling_size_MHz": 1.88, "highest_NQR_line_MHz": 0.942}, "Mn1": {"Vzz_1e21_V_per_m2": -0.76, "asymmetry": 0.0, "isotope": "55Mn", "quadrupole_coupling_size_MHz": 6.05, "highest_NQR_line_MHz": 1.81}, "Mn2": {"Vzz_1e21_V_per_m2": -0.31, "asymmetry": 0.0, "isotope": "55Mn", "quadrupole_coupling_size_MHz": 2.43, "highest_NQR_line_MHz": 0.73}, "Mn3": {"Vzz_1e21_V_per_m2": 0.068, "asymmetry": 0.0, "isotope": "55Mn", "quadrupole_coupling_size_MHz": 0.542, "highest_NQR_line_MHz": 0.163}, "Br1": {"Vzz_1e21_V_per_m2": 14.5, "asymmetry": 0.0, "Vzz_axis": "along c (towards a neighbouring Mn)", "isotope": "79Br", "quadrupole_coupling_size_MHz": 108, "highest_NQR_line_MHz": 54.0}, "Br2": {"Vzz_1e21_V_per_m2": 13.4, "asymmetry": 0.0, "Vzz_axis": "along c (towards a neighbouring Mn)", "isotope": "79Br", "quadrupole_coupling_size_MHz": 100, "highest_NQR_line_MHz": 50.2}, "Br3": {"Vzz_1e21_V_per_m2": 13.4, "asymmetry": 0.42, "Vzz_axis": "towards a neighbouring Mn", "isotope": "79Br", "quadrupole_coupling_size_MHz": 100, "highest_NQR_line_MHz": 51.6}, "Br4": {"Vzz_1e21_V_per_m2": 13.8, "asymmetry": 0.09, "Vzz_axis": "towards a neighbouring Mn", "isotope": "79Br", "quadrupole_coupling_size_MHz": 103, "highest_NQR_line_MHz": 51.6}, "Br5": {"Vzz_1e21_V_per_m2": 42.6, "asymmetry": 0.06, "Vzz_axis": "towards a neighbouring Mn", "isotope": "79Br", "quadrupole_coupling_size_MHz": 318, "highest_NQR_line_MHz": 159}, "Br6": {"Vzz_1e21_V_per_m2": 43.3, "asymmetry": 0.09, "Vzz_axis": "towards a neighbouring Mn", "isotope": "79Br", "quadrupole_coupling_size_MHz": 323, "highest_NQR_line_MHz": 162}}}, "ground_state": {"method": "r²SCAN+U+rVV10", "program": "dft", "energy_above_hull_meV_per_atom": 53, "magnetic_order": "ferromagnetic", "kind_of_order_is_decided_in_this_method": false}, "notes_on_the_results": {"notes": ["By Löwdin's projections, Br1's p orbital along the axis of Vzz holds 1.82 electrons, and the two across it 1.94 each on average; Br5's p orbital along the axis of Vzz holds 1.59 electrons, and the two across it 1.95 each on average; Br6's p orbital along the axis of Vzz holds 1.59 electrons, and the two across it 1.95 each on average. These counts move charge from anions to cations, so they compare only between sites with like neighbours, and to about 0.03 electron. In our tests such counts followed large changes of a gradient, but not always those of about 10%.", "The remaining notes are on the crystal's structure and ground state.", "The magnetic order is undecided, since the lowest states are too close to rank with confidence.", "The Mn ions lie on a symmetry axis and, by a rough count from the net moment, may have their d level partly filled, and no run started from a Jahn–Teller distortion that alternates from ion to ion. So r²SCAN+U+rVV10 could have missed a gap that needs such a distortion, or an order of the orbitals or charges.", "The electrons with a U may settle in several states, and this is the lowest that a search found in this cell."]}, "run_times": {"this_property": ["r²SCAN+U+rVV10 single point with electric field gradients, 2 runs (23 atoms, spin-polarised): 3.4 min (162 k-points) and 5.8 min (300 k-points) on 16 vCPUs (Intel Xeon).", "r²SCAN+U+rVV10 single point (23 atoms, 162 k-points, spin-polarised): 3.2 min on 16 vCPUs (Intel Xeon).", "Together these used 3.3 vCPU-hours."]}}